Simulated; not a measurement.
{"formula": "Ca2Pd5Si3", "space_group": "Ibam", "property": "orbital make-up of the electronic states", "method": {"name": "r²SCAN, with Löwdin's projections of the states", "program": "our DFT code", "known_error": "In our tests on 61 crystals, our DFT code and VASP agreed within 0.05 eV on a centre and 1 point on a share nine times in ten, but another choice of orbitals often changes a share by 10 to 60% of itself, and typically moves a centre by 0.1 eV, or by 0.3 for an early metal's d and 0.7 for a metal's p."}, "notes": ["Our DFT code projects the states on free atoms' orbitals, made orthogonal by Löwdin's method, and our own script averages over energy, so counts and shares are approximate.", "A shell's centre is the mean energy of the middle 80% of its filled states, over all its element's atoms, and its marks are the means around their 10% and 90% points. Its count includes its share of the bonds, so a formally empty shell has one too.", "Energies are from the Fermi level, and states are counted down to −12 eV, or −17 for Si 3p. A shell may have gaps between its marks, so its centre is a mean and needn't be a level. Weight in a distant band can pull a mark far out, and the centre too.", "Densities of states are of both spins, and are converged to about 5%, except beside narrow peaks and in dips. Those at the Fermi level are averaged over about 0.1 eV, so beside a steep edge they take in its tail.", "The rest of the states lies in shells that aren't named, such as most elements' outer s, or in no orbital, as between the atoms. Most metals' empty p shells aren't projected on, so their neighbours' counts and shares take in part of that weight.", "The empty d shell of Ca is projected on for the shares, and not for the counts.", "The d shell of Ca is wide enough to take in part of the neighbours' states, so its weight at the Fermi level can be too high."], "structure": {"cell": {"a": 9.368, "b": 12.266, "c": 6.267}, "sites": [["Ca", "8j", 0.2518, 0.1314, 0], ["Pd", "4a", 0, 0, 0.25], ["Pd", "8g", 0, 0.2318, 0.25], ["Pd", "8j", 0.1276, 0.3912, 0], ["Si", "4b", 0.5, 0, 0.25], ["Si", "8j", 0.1224, 0.8775, 0]], "relaxed_in": "r²SCAN", "starting_structure": "a calculated one from the Alexandria database"}, "values": {"filled_shells": {"Pd 4d": {"electrons_per_atom": 9.4, "centre_eV": -3.74, "lower_mark_eV": -5.3, "upper_mark_eV": -2.0}, "Si 3p": {"electrons_per_atom": 3.0, "centre_eV": -3.56, "lower_mark_eV": -5.7, "upper_mark_eV": -0.5}}, "states_at_the_fermi_level_per_eV_per_atom": 0.38, "mean_states_per_eV_per_atom_in_ranges_from_the_fermi_level": {"−1.5 to 0 eV": 0.42, "−0.3 to 0 eV": 0.39, "0 to 0.3 eV": 0.42, "0 to 1.5 eV": 0.41}, "shares_at_the_fermi_level_percent": {"Si 3p": 37, "Pd 4d": 29, "Ca 3d": 15, "the rest": 19}, "states_at_the_fermi_level_per_eV_per_atom_of_its_element": {"Ca 3d": 0.29, "Pd 4d": 0.22, "Si 3p": 0.47}}, "ground_state": {"method": "r²SCAN", "program": "our DFT code", "energy_above_hull_meV_per_atom": 58, "magnetic_order": "none"}, "notes_on_the_results": {"notes": ["Within 1.5 eV of the Fermi level the density of states, per eV and atom and averaged over about 0.1 eV, is highest (0.48) at the lower end of that range. Within 1.5 eV of the Fermi level it is lowest (0.35) at +1.30 eV."]}, "run_times": {"this_property": ["Our DFT code, r²SCAN single point with density of states, 2 runs (20 atoms, 7×7×7 k-mesh, 13×13×13 k-mesh for the density of states): 63 to 70 s each on 16 vCPUs (AMD EPYC).", "Of these, the runs added for the analysis of the shells (methods run: r²SCAN) used 17 vCPU-minutes.", "Of these, the runs added for the analysis of the Fermi level (methods run: r²SCAN) used 19 vCPU-minutes.", "A calculation may also rest on runs that weren't added for it."]}}